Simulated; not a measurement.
{"formula": "Ir2ZnSi", "space_group": "Fm-3m", "property": "orbital make-up of the electronic states", "method": {"name": "r²SCAN, with Löwdin's projections of the states", "program": "our DFT code", "known_error": "In our tests on 61 crystals, our DFT code and VASP agreed within 0.05 eV on a centre and 1 point on a share nine times in ten, but another choice of orbitals often changes a share by 10 to 60% of itself, and typically moves a centre by 0.1 eV, or by 0.3 for an early metal's d and 0.7 for a metal's p."}, "notes": ["Our DFT code projects the states on free atoms' orbitals, made orthogonal by Löwdin's method, and our own script averages over energy, so counts and shares are approximate.", "A shell's centre is the mean energy of the middle 80% of its filled states, over all its element's atoms, and its marks are the means around their 10% and 90% points. Its count includes its share of the bonds, so a formally empty shell has one too.", "In our tests against measurement (in arXiv:1505.05245 and arXiv:2007.11150), r²SCAN put the d states of Zn and Cd 1.6 to 3.2 eV too high.", "Energies are from the Fermi level, and states are counted down to −12 eV, or −17 for Zn 3d and Si 3p. A shell may have gaps between its marks, so its centre is a mean and needn't be a level. Weight in a distant band can pull a mark far out, and the centre too.", "Densities of states are of both spins, and are converged to about 5%, except beside narrow peaks and in dips. Those at the Fermi level are averaged over about 0.1 eV, so beside a steep edge they take in its tail.", "The rest of the states lies in shells that aren't named, such as most elements' outer s, or in no orbital, as between the atoms. Most metals' empty p shells aren't projected on, so their neighbours' counts and shares take in part of that weight.", "These states are calculated without spin–orbit coupling, which would split Ir 5d."], "caution": "The crystal's structure or ground state is in some doubt; see the notes after the results.", "values": {"filled_shells": {"Ir 5d": {"electrons_per_atom": 8.3, "centre_eV": -4.22, "lower_mark_eV": -7.7, "upper_mark_eV": -2.0}, "Zn 3d": {"electrons_per_atom": 10.0, "centre_eV": -8.38, "lower_mark_eV": -8.9, "upper_mark_eV": -6.7}, "Si 3p": {"electrons_per_atom": 2.9, "centre_eV": -6.38, "lower_mark_eV": -9.3, "upper_mark_eV": -2.9}}, "states_at_the_fermi_level_per_eV_per_atom": 0.31, "mean_states_per_eV_per_atom_in_ranges_from_the_fermi_level": {"−1.5 to 0 eV": 0.17, "−0.3 to 0 eV": 0.2, "0 to 0.3 eV": 0.8, "0 to 1.5 eV": 0.52}, "shares_at_the_fermi_level_percent": {"Ir 5d": 67, "Si 3p": 12, "the rest": 20}, "states_at_the_fermi_level_per_eV_per_atom_of_its_element": {"Ir 5d": 0.42, "Zn 3d": 0.005, "Si 3p": 0.15}}, "structure": {"cell": {"a": 5.939}, "sites": [["Ir", "8c", 0.25, 0.25, 0.25], ["Zn", "4a", 0, 0, 0], ["Si", "4b", 0.5, 0.5, 0.5]], "relaxed_in": "r²SCAN", "starting_structure": "a calculated one from the Alexandria database"}, "ground_state": {"method": "r²SCAN", "program": "our DFT code", "energy_above_hull_meV_per_atom": 103, "magnetic_order": "none"}, "notes_on_the_results": {"notes": ["Within 1.5 eV of the Fermi level the density of states, per eV and atom and averaged over about 0.1 eV, is highest (1.02) at +0.25 eV. It stays above half of that from +0.08 to +0.68 eV. Within 1.5 eV of the Fermi level it is lowest (0.12) at −0.45 eV.", "The remaining notes are on the crystal's structure and ground state.", "Another structure of this formula, one from Alexandria in space group P4/mmm, lies 58 meV per atom below the crystal."]}, "run_times": {"this_property": ["Our DFT code, r²SCAN single point with density of states (4 atoms, 10×10×10 k-mesh, 19×19×19 k-mesh for the density of states): 14 s on 4 vCPUs (Intel Xeon)."]}}